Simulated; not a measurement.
{"material": "KNbO₃/Ba₀.₅Pb₀.₅Hf₀.₂₅Ti₀.₇₅O₃ on KNbO₃(001)", "family": "junctions of perovskite oxides", "design": {"substrate": "KNbO3", "face": "001", "first": "KNbO3", "second": "Ba0.5Pb0.5Hf0.25Ti0.75O3"}, "junction": "KNbO₃/Ba₀.₅Pb₀.₅Hf₀.₂₅Ti₀.₇₅O₃ on KNbO₃(001)", "structure": "perovskite", "substrate": "KNbO₃", "face": "(001)", "method": {"program": "dft", "version": "0.2.0 for most permittivities and relaxations of superlattices", "settings": "PAW at 520 eV. Each layer is relaxed in r²SCAN as a strained bulk crystal. Its band edges are those of a dielectric-dependent hybrid, which is PBE0 with its share of exact exchange set once to the inverse of the layer's electronic permittivity in r²SCAN. r²SCAN adds the shifts from a finer k-mesh and from spin–orbit coupling. The potentials at the atoms of an r²SCAN superlattice line up the two layers, whose middles are held while the interfaces relax, and the barriers are the mean of its two interfaces'."}, "check_against_measurements": {"summary": "The barrier for holes was compared with five measured junctions (Schafranek et al., 2011; Treske et al., 2015; Baniecki et al., 2017; Kim et al., 2019; Hoffmann et al., 2026), which are too few for a verdict. Two of the five are photoemission values that their authors think 0.3 and 0.4 eV too small, and two more junctions were left out since laboratories disagree. Its mean error was 0.58 eV in a value, more than the measured values' mean size of 0.34 eV, and 0.43 eV in a change between two junctions, which beats predicting no change (0.73 eV) only through one of the five. Two barriers calculated as 1.1 eV were measured as 0.16 and 0.30 eV, and one calculated as −0.54 eV as 0.15 eV. HSE06, which hadn't been chosen beforehand, did better on the same five, with 0.37 eV in a value and 0.16 eV in a change. The barrier for electrons did worse than predicting no change, with a mean error of 1.2 eV on six junctions, whose values were derived from valence offsets and gaps, or from tunnelling fits that their authors call underestimates (Kim et al., 2017 and 2019; Cho et al., 2021). Alloys and the gaps are unchecked.", "properties": {"barrier for holes": {"bar": "missed, with too few cases, an error in a change of 0.43 eV, against a bar of 0.35 and 0.73 for predicting no change, and an error in a value of 0.58 eV, against a bar of 0.17", "least_change_taken_as_resolved": "0.75 eV"}}, "failed": {"barrier for electrons": "an error in a change of 0.83 eV, against a bar of 0.13 and 0.27 for predicting no change"}}, "warnings": "An alloy is one small ordered cell, the interfaces are undoped, and the atoms don't vibrate. Whether a layer could be grown, or would relax its strain, separate or take another structure, is untested. Each bulk layer keeps a centre of inversion, so a ferroelectric is calculated unpolarised. The superlattice's free planes can polarise. In five junctions with a titanate, barring their moves in the plane changed the r²SCAN line-up by up to 0.05 eV. Relaxed in the DFT code's r²SCAN, eleven alloys' lattice constants lay from 0.1% below to 0.8% above the interpolated ones, so an alloy's strains can be out by that much. Two B cations in equal amounts are in rock-salt order, whose gap may be far from a random alloy's. The layers share an AO plane at one interface and a BO₂ plane at the other, and the barriers are the mean of the two. Those planes leave no charge even where the cations' valences differ, so any electron gas is left out.", "definitions": "The barrier for electrons is the second layer's conduction edge less the first's, and that for holes is the first's valence edge less the second's. Of the four methods, the last is the result, and the only one that the check against measurements speaks of. The substrate only sets the lattice in the plane. Strain is positive under tension, against a lattice that in an alloy is interpolated linearly between calculated ones.", "barriers_from_the_first_layer_into_the_second_eV": {"r²SCAN": {"electrons": 0.367, "holes": -0.393}, "HSE06": {"electrons": 0.583, "holes": -0.651}, "dielectric-dependent hybrid": {"electrons": 0.48, "holes": -0.633}, "that hybrid with spin–orbit coupling": {"electrons": 0.498, "holes": -0.635}}, "calculated_alignment": "staggered (type II)", "layers": [{"material": "KNbO₃", "is_an_ordered_model_of_an_alloy": false, "strains_along_the_cell_vectors_in_the_plane_percent": [0.0, 0.0], "principal_strains_in_the_plane_percent": [0.0, 0.0], "strain_along_the_growth_percent": 0.0, "mean_bonds_A": {"Nb–O": 1.998}, "mean_B_O_B_angles_degrees": {"in the plane": 180.0, "across the plane": 180.0}, "electronic_permittivity_r2scan": 5.73, "share_of_exact_exchange": 0.174, "orbitals_of_the_edges_r2scan": {"valence": {"O 2p": 1.0}, "conduction": {"Nb 4d": 1.0}}, "gap_eV": {"r²SCAN": 1.947, "HSE06": 2.828, "dielectric-dependent hybrid": 2.934, "that hybrid with spin–orbit coupling": 2.889}, "structure_before_relaxing_A": {"symbols": ["O", "O", "O", "O", "O", "O", "O", "O", "O", "O", "O", "O", "Nb", "Nb", "Nb", "Nb", "K", "K", "K", "K"], "cell": [[5.652, 0.0, 0.0], [0.0, 5.652, 0.0], [0.0, 0.0, 7.992]], "positions": [[1.2717, 1.5543, -0.199828], [4.0977, 1.2717, 0.199828], [1.5543, 4.3803, -0.199828], [4.3803, 4.0977, 0.199828], [0.28256, 0.0, 1.998], [2.54344, 2.826, 1.998], [1.2717, 1.5543, 4.195828], [4.0977, 1.2717, 3.796172], [1.5543, 4.3803, 4.195828], [4.3803, 4.0977, 3.796172], [-0.28256, 0.0, 5.994], [3.10856, 2.826, 5.994], [0.0, 0.0, 0.0], [2.826, 2.826, 0.0], [0.0, 0.0, 3.996], [2.826, 2.826, 3.996], [2.826, 0.0, 1.998], [0.0, 2.826, 1.998], [2.826, 0.0, 5.994], [0.0, 2.826, 5.994]]}, "structure_after_relaxing_A": {"symbols": ["O", "O", "O", "O", "O", "O", "O", "O", "O", "O", "O", "O", "Nb", "Nb", "Nb", "Nb", "K", "K", "K", "K"], "cell": [[5.652, 0.0, 0.0], [0.0, 5.652, 0.0], [0.0, 0.0, 7.992261]], "positions": [[1.413109, 1.412932, 7.992041], [4.239109, 1.413068, 0.00022], [1.412891, 4.238932, 7.992041], [4.238891, 4.239068, 0.00022], [-0.000508, -0.000347, 1.998065], [2.826508, 2.825653, 1.998065], [1.413109, 1.412932, 3.99635], [4.239109, 1.413068, 3.99591], [1.412891, 4.238932, 3.99635], [4.238891, 4.239068, 3.99591], [5.652508, 0.000347, 5.994196], [2.825492, 2.826347, 5.994196], [0.0, -0.0, 0.0], [2.826, 2.826, 0.0], [0.0, -0.0, 3.99613], [2.826, 2.826, 3.99613], [2.825328, -0.000307, 1.998065], [0.000672, 2.825693, 1.998065], [2.826672, 0.000307, 5.994196], [-0.000672, 2.826307, 5.994196]]}}, {"material": "Ba₀.₅Pb₀.₅Hf₀.₂₅Ti₀.₇₅O₃", "is_an_ordered_model_of_an_alloy": true, "strains_along_the_cell_vectors_in_the_plane_percent": [-0.32, -0.32], "principal_strains_in_the_plane_percent": [-0.32, -0.32], "strain_along_the_growth_percent": 0.41, "mean_bonds_A": {"Hf–O": 2.067, "Ti–O": 1.982}, "mean_B_O_B_angles_degrees": {"in the plane": 179.3, "across the plane": 180.0}, "electronic_permittivity_r2scan": 6.2, "share_of_exact_exchange": 0.161, "orbitals_of_the_edges_r2scan": {"valence": {"O 2p": 0.774, "Pb 6s": 0.224}, "conduction": {"Ti 3d": 0.998}}, "gap_eV": {"r²SCAN": 1.92, "HSE06": 2.76, "dielectric-dependent hybrid": 2.781, "that hybrid with spin–orbit coupling": 2.752}, "structure_before_relaxing_A": {"symbols": ["O", "O", "O", "O", "O", "O", "O", "O", "O", "O", "O", "O", "Hf", "Ti", "Ti", "Ti", "Ba", "Pb", "Ba", "Pb"], "cell": [[5.652, 0.0, 0.0], [0.0, 5.652, 0.0], [0.0, 0.0, 8.034313]], "positions": [[1.2717, 1.5543, -0.200848], [4.0977, 1.2717, 0.200848], [1.5543, 4.3803, -0.200848], [4.3803, 4.0977, 0.200848], [0.282614, 0.0, 2.008578], [2.543386, 2.826, 2.008578], [1.2717, 1.5543, 4.218004], [4.0977, 1.2717, 3.816309], [1.5543, 4.3803, 4.218004], [4.3803, 4.0977, 3.816309], [-0.282614, 0.0, 6.025735], [3.108614, 2.826, 6.025735], [0.0, 0.0, 0.0], [2.826, 2.826, 0.0], [0.0, 0.0, 4.017157], [2.826, 2.826, 4.017157], [2.826, 0.0, 2.008578], [0.0, 2.826, 2.008578], [2.826, 0.0, 6.025735], [0.0, 2.826, 6.025735]]}, "structure_after_relaxing_A": {"symbols": ["O", "O", "O", "O", "O", "O", "O", "O", "O", "O", "O", "O", "Hf", "Ti", "Ti", "Ti", "Ba", "Pb", "Ba", "Pb"], "cell": [[5.652, 0.0, 0.0], [0.0, 5.652, 0.0], [0.000196, -0.000116, 8.052011]], "positions": [[1.459096, 1.451938, 8.05255], [4.194586, 1.453535, -0.000399], [1.45761, 4.198348, 8.05241], [4.1931, 4.199945, -0.00054], [-0.000172, -3.9e-05, 2.083177], [2.82509, 2.826009, 2.049139], [1.398591, 1.426496, 4.025587], [4.253365, 1.426252, 4.026325], [1.398831, 4.225631, 4.025686], [4.253605, 4.225387, 4.026424], [5.652368, -7.7e-05, 5.968834], [2.827106, 2.825875, 6.002872], [0.0, -0.0, 0.0], [2.826, 2.826, 0.0], [9.8e-05, -5.8e-05, 4.026005], [2.826098, 2.825942, 4.026005], [2.826524, -8e-06, 2.040742], [0.00365, 2.825769, 2.100152], [2.825673, -0.000108, 6.011268], [-0.003454, 2.826114, 5.951859]]}}], "superlattice": {"thicknesses_A": {"Ba₀.₅Pb₀.₅Hf₀.₂₅Ti₀.₇₅O₃": 22.1, "KNbO₃": 26.0}, "atoms_held": [1, 3, 6, 8, 11, 14, 17, 20, 23, 26, 29, 31, 34, 36, 39, 42, 45, 48, 51, 53, 56, 59, 63, 66, 70, 73, 76, 79, 82, 85, 89, 92, 95, 98, 102, 105, 108, 111, 115, 118], "structure_before_relaxing_A": {"symbols": ["O", "O", "O", "O", "O", "O", "O", "O", "O", "O", "O", "O", "O", "O", "O", "O", "O", "O", "O", "O", "O", "O", "O", "O", "O", "O", "O", "O", "O", "O", "O", "O", "O", "Hf", "Hf", "Hf", "Ti", "Ti", "Ti", "Ti", "Ti", "Ti", "Ti", "Ti", "Ba", "Ba", "Ba", "Pb", "Pb", "Pb", "Ba", "Ba", "Pb", "Pb", "Pb", "O", "O", "O", "O", "O", "O", "O", "O", "O", "O", "O", "O", "O", "O", "O", "O", "O", "O", "O", "O", "O", "O", "O", "O", "O", "O", "O", "O", "O", "O", "O", "O", "O", "O", "O", "O", "O", "O", "O", "Nb", "Nb", "Nb", "Nb", "Nb", "Nb", "Nb", "Nb", "Nb", "Nb", "Nb", "Nb", "Nb", "K", "K", "K", "K", "K", "K", "K", "K", "K", "K", "K", "K", "K"], "cell": [[5.652, 0.0, 0.0], [0.0, 5.652, 0.0], [0.000539, -0.000319, 48.117878]], "positions": [[1.4589, 1.452054, 0.000539], [1.459096, 1.451938, 8.05255], [1.459292, 1.451822, 16.104561], [4.194782, 1.453419, 8.051612], [4.194978, 1.453303, 16.103623], [1.457414, 4.198464, 0.000399], [1.45761, 4.198348, 8.05241], [1.457806, 4.198232, 16.104421], [4.193296, 4.199829, 8.051471], [4.193492, 4.199713, 16.103482], [5.651828, 5.651961, 2.083177], [5.652024, 5.651845, 10.135188], [0.00022, 5.651729, 18.187199], [2.82509, 2.826009, 2.049139], [2.825286, 2.825893, 10.10115], [2.825482, 2.825777, 18.153161], [1.398591, 1.426496, 4.025587], [1.398787, 1.42638, 12.077598], [1.398983, 1.426264, 20.129609], [4.253365, 1.426252, 4.026325], [4.253561, 1.426136, 12.078336], [4.253757, 1.42602, 20.130347], [1.398831, 4.225631, 4.025686], [1.399027, 4.225515, 12.077697], [1.399223, 4.225399, 20.129708], [4.253605, 4.225387, 4.026424], [4.253801, 4.225271, 12.078435], [4.253997, 4.225155, 20.130446], [0.000368, 5.651923, 5.968834], [0.000564, 5.651807, 14.020845], [2.827106, 2.825875, 6.002872], [2.827302, 2.825759, 14.054883], [2.827498, 2.825643, 22.106894], [-0.0, 0.0, 0.0], [0.000196, 5.651884, 8.052011], [0.000392, 5.651768, 16.104022], [2.826196, 2.825884, 8.052011], [2.826392, 2.825768, 16.104022], [9.8e-05, 5.651942, 4.026005], [0.000294, 5.651826, 12.078016], [0.00049, 5.65171, 20.130027], [2.826098, 2.825942, 4.026005], [2.826294, 2.825826, 12.078016], [2.82649, 2.82571, 20.130027], [2.826524, -8e-06, 2.040742], [2.82672, 5.651876, 10.092753], [2.826916, 5.65176, 18.144764], [0.00365, 2.825769, 2.100152], [0.003846, 2.825653, 10.152163], [0.004042, 2.825537, 18.204174], [2.825673, 5.651892, 6.011268], [2.825869, 5.651776, 14.063279], [5.648546, 2.826114, 5.951859], [5.648742, 2.825998, 14.00387], [5.648938, 2.825882, 22.055881], [1.413648, 1.412613, 24.140876], [1.413648, 1.412613, 32.133137], [1.413648, 1.412613, 40.125398], [4.239648, 1.412749, 24.141316], [4.239648, 1.412749, 32.133577], [4.239648, 1.412749, 40.125838], [4.239109, 1.413068, 0.00022], [1.41343, 4.238613, 24.140876], [1.41343, 4.238613, 32.133137], [1.41343, 4.238613, 40.125398], [4.23943, 4.238749, 24.141316], [4.23943, 4.238749, 32.133577], [4.23943, 4.238749, 40.125838], [4.238891, 4.239068, 0.00022], [5.652031, 5.651334, 26.139161], [5.652031, 5.651334, 34.131422], [5.652031, 5.651334, 42.123683], [2.827047, 2.825334, 26.139161], [2.827047, 2.825334, 34.131422], [2.827047, 2.825334, 42.123683], [1.413648, 1.412613, 28.137446], [1.413648, 1.412613, 36.129707], [1.413648, 1.412613, 44.121968], [4.239648, 1.412749, 28.137006], [4.239648, 1.412749, 36.129267], [4.239648, 1.412749, 44.121528], [1.41343, 4.238613, 28.137446], [1.41343, 4.238613, 36.129707], [1.41343, 4.238613, 44.121968], [4.23943, 4.238749, 28.137006], [4.23943, 4.238749, 36.129267], [4.23943, 4.238749, 44.121528], [0.001047, 2.8e-05, 22.143031], [0.001047, 2.8e-05, 30.135292], [0.001047, 2.8e-05, 38.127553], [0.001047, 2.8e-05, 46.119814], [2.826031, 2.826028, 30.135292], [2.826031, 2.826028, 38.127553], [2.826031, 2.826028, 46.119814], [0.000539, 5.651681, 24.141096], [0.000539, 5.651681, 32.133357], [0.000539, 5.651681, 40.125618], [2.826539, 2.825681, 24.141096], [2.826539, 2.825681, 32.133357], [2.826539, 2.825681, 40.125618], [2.826, 2.826, 0.0], [0.000539, 5.651681, 28.137226], [0.000539, 5.651681, 36.129487], [0.000539, 5.651681, 44.121748], [2.826539, 2.825681, 28.137226], [2.826539, 2.825681, 36.129487], [2.826539, 2.825681, 44.121748], [2.825867, 5.651374, 26.139161], [2.825867, 5.651374, 34.131422], [2.825867, 5.651374, 42.123683], [0.001211, 2.825374, 26.139161], [0.001211, 2.825374, 34.131422], [0.001211, 2.825374, 42.123683], [2.827211, -1.2e-05, 22.143031], [2.827211, -1.2e-05, 30.135292], [2.827211, -1.2e-05, 38.127553], [2.827211, -1.2e-05, 46.119814], [5.651867, 2.825988, 30.135292], [5.651867, 2.825988, 38.127553], [5.651867, 2.825988, 46.119814]]}, "structure_after_relaxing_A": {"symbols": ["O", "O", "O", "O", "O", "O", "O", "O", "O", "O", "O", "O", "O", "O", "O", "O", "O", "O", "O", "O", "O", "O", "O", "O", "O", "O", "O", "O", "O", "O", "O", "O", "O", "Hf", "Hf", "Hf", "Ti", "Ti", "Ti", "Ti", "Ti", "Ti", "Ti", "Ti", "Ba", "Ba", "Ba", "Pb", "Pb", "Pb", "Ba", "Ba", "Pb", "Pb", "Pb", "O", "O", "O", "O", "O", "O", "O", "O", "O", "O", "O", "O", "O", "O", "O", "O", "O", "O", "O", "O", "O", "O", "O", "O", "O", "O", "O", "O", "O", "O", "O", "O", "O", "O", "O", "O", "O", "O", "O", "Nb", "Nb", "Nb", "Nb", "Nb", "Nb", "Nb", "Nb", "Nb", "Nb", "Nb", "Nb", "Nb", "K", "K", "K", "K", "K", "K", "K", "K", "K", "K", "K", "K", "K"], "cell": [[5.652, 0.0, 0.0], [0.0, 5.652, 0.0], [0.000539, -0.000319, 48.117878]], "positions": [[1.467788, 1.432317, 0.073895], [1.459096, 1.451938, 8.05255], [1.435503, 1.46409, 16.109013], [4.194782, 1.453419, 8.051612], [4.163218, 1.440247, 16.095138], [1.46947, 4.220993, 0.072465], [1.45761, 4.198348, 8.05241], [1.435584, 4.187585, 16.107825], [4.193296, 4.199829, 8.051471], [4.16202, 4.212792, 16.095957], [5.660405, 5.649756, 2.102437], [5.652024, 5.651845, 10.135188], [-0.004246, 5.654553, 18.201926], [2.929795, 2.825793, 2.105188], [2.825286, 2.825893, 10.10115], [2.715315, 2.825553, 18.177709], [1.458518, 1.420077, 4.059152], [1.398787, 1.42638, 12.077598], [1.314306, 1.431925, 20.148104], [4.311448, 1.416301, 4.049042], [4.253561, 1.426136, 12.078336], [4.203863, 1.43764, 20.155785], [1.459314, 4.231535, 4.058914], [1.399027, 4.225515, 12.077697], [1.317107, 4.224051, 20.148387], [4.312924, 4.232011, 4.048825], [4.253801, 4.225271, 12.078435], [4.205452, 4.21595, 20.154859], [-0.003281, 5.650027, 5.986171], [0.000564, 5.651807, 14.020845], [2.939603, 2.825849, 6.027254], [2.827302, 2.825759, 14.054883], [2.761535, 2.826193, 22.139177], [-0.021061, 0.000515, -0.001291], [0.000196, 5.651884, 8.052011], [0.011887, 5.650718, 16.125076], [2.826196, 2.825884, 8.052011], [2.869929, 2.825447, 16.065259], [-0.091538, 5.65367, 4.036416], [0.000294, 5.651826, 12.078016], [0.094812, 5.648041, 20.169419], [2.649967, 2.826163, 4.048239], [2.826294, 2.825826, 12.078016], [3.003548, 2.825411, 20.128804], [2.782588, -4.8e-05, 2.074525], [2.82672, 5.651876, 10.092753], [2.872119, 5.651368, 18.184011], [-0.262041, 2.829574, 2.157829], [0.003846, 2.825653, 10.152163], [0.277618, 2.820582, 18.174617], [2.785661, 5.652016, 6.030105], [2.825869, 5.651776, 14.063279], [5.419308, 2.828511, 5.993177], [5.648742, 2.825998, 14.00387], [5.79286, 2.818304, 21.921317], [1.43764, 1.415396, 24.132827], [1.413648, 1.412613, 32.133137], [1.379337, 1.417757, 40.116879], [4.271339, 1.420786, 24.122166], [4.239648, 1.412749, 32.133577], [4.198649, 1.414812, 40.116979], [4.216437, 1.454508, 0.08647], [1.438882, 4.238806, 24.132568], [1.41343, 4.238613, 32.133137], [1.379517, 4.234442, 40.116787], [4.272193, 4.230919, 24.122094], [4.23943, 4.238749, 32.133577], [4.19883, 4.236894, 40.116994], [4.218907, 4.194683, 0.087447], [5.641585, 5.652003, 26.132474], [5.652031, 5.651334, 34.131422], [5.6501, 5.652125, 42.094267], [2.823103, 2.825882, 26.133727], [2.827047, 2.825334, 34.131422], [2.821202, 2.825736, 42.111565], [1.374012, 1.412212, 28.133758], [1.413648, 1.412613, 36.129707], [1.445064, 1.416783, 44.096209], [4.20062, 1.412438, 28.135618], [4.239648, 1.412749, 36.129267], [4.261816, 1.417327, 44.095756], [1.374366, 4.239753, 28.133898], [1.41343, 4.238613, 36.129707], [1.444401, 4.234089, 44.095996], [4.20091, 4.238793, 28.135596], [4.23943, 4.238749, 36.129267], [4.261381, 4.234787, 44.095493], [0.006518, 0.003811, 22.148828], [-0.012674, -0.000253, 30.136894], [0.001047, 2.8e-05, 38.127553], [0.017259, -0.00018, 46.048987], [2.813211, 2.825654, 30.138631], [2.826031, 2.826028, 38.127553], [2.836025, 2.825853, 46.114092], [-0.096389, 5.650537, 24.12746], [0.000539, 5.651681, 32.133357], [0.11742, 5.651875, 40.130367], [2.740956, 2.82537, 24.113791], [2.826539, 2.825681, 32.133357], [2.938852, 2.825804, 40.090573], [2.78751, 2.826037, -0.081653], [0.11664, 5.652194, 28.132766], [0.000539, 5.651681, 36.129487], [-0.127358, 5.65191, 44.123727], [2.943761, 2.826181, 28.125494], [2.826539, 2.825681, 36.129487], [2.70383, 2.825788, 44.049481], [2.828095, 5.652249, 26.129925], [2.825867, 5.651374, 34.131422], [2.825141, 5.651736, 42.101054], [0.008247, 2.825441, 26.130299], [0.001211, 2.825374, 34.131422], [-0.007994, 2.825828, 42.101564], [2.830653, -6e-06, 22.096963], [2.851526, -7.8e-05, 30.142291], [2.827211, -1.2e-05, 38.127553], [2.78872, -0.00039, 46.089198], [5.677096, 2.825846, 30.142588], [5.651867, 2.825988, 38.127553], [5.611542, 2.826061, 46.104233]]}}, "run_times": ["r²SCAN relaxation of a strained layer in the DFT code, 4 runs (20 atoms): 16 to 50 s each on 16 vCPUs (AMD EPYC, Intel Xeon).", "r²SCAN bands and permittivity of a strained layer in the DFT code, 2 runs (20 atoms): 78 to 170 s each on 16 vCPUs (Intel Xeon).", "r²SCAN, HSE06, dielectric-dependent hybrid and spin–orbit levels of a strained layer in the DFT code, 2 runs (20 atoms): 92 to 210 s each on 16 vCPUs (AMD EPYC).", "r²SCAN relaxation of the superlattice (120 atoms): 348 s on 16 vCPUs (AMD EPYC)."]}